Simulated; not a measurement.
{"formula": "TaNi2", "space_group": "I4/mmm", "property": "vacancy", "of": {"defect": "Ta vacancy", "ends_as": "Ni on Ta's site beside a vacancy of Ni", "charge": 0}, "method": {"name": "r²SCAN supercell, relaxed in a fixed cell", "program": "dft", "known_error": "In 25 pure metals the vacancy's energy was 0.3 eV from the measured one on average and up to 1.1 eV off; no alloy or metallic compound was checked, and of magnetic compounds only two oxides, whose O vacancies were 0.3 and 0.9 eV too high."}, "notes": ["It is in a supercell of 60 atoms that repeats every 9.9 Å.", "In the compound the chemical potential of Ta is at most its element's, and wherever it is lower, the vacancy costs less by as much.", "The values leave out spin–orbit coupling."], "caution": "Some of these results are doubtful; see the notes after them.", "values": {"formation_energy_with_its_atom_put_in_its_element_eV": 3.49, "the_same_with_no_atom_moved_eV": 4.4, "element_as": "bcc Ta (space group Im-3m)", "change_of_net_moment_muB": null}, "structure": {"cell": {"a": 3.145, "c": 7.827}, "sites": [["Ta", "2a", 0, 0, 0], ["Ni", "4e", 0, 0, 0.3336]], "relaxed_in": "r²SCAN", "starting_structure": "a measured one from the Crystallography Open Database"}, "ground_state": {"method": "r²SCAN", "program": "dft", "energy_above_hull_meV_per_atom": 4, "magnetic_order": "none"}, "notes_on_the_results": {"notes": ["Relaxing moves the nearest atoms: 10 Ni by between 2.54 Å inwards and 0.02 Å outwards. One Ni atom moves into the empty site and leaves its own, so the defect is an antisite beside a vacancy of Ni. The distances that shorten by 0.4 Å or more, to under 3.6 Å, are 2 Ni–Ni from 4.47 to 2.56 Å, 2 Ni–Ni from 4.08 to 2.56 Å, 1 Ni–Ni from 5.15 to 2.59 Å, 2 Ni–Ni from 3.14 to 2.61 Å and 2 Ni–Ta from 5.14 to 3.11 Å.", "A learned potential (PET-OMat) gave DFT its first guess, and found no other low minimum by pushing the atoms around this vacancy. The potential also relaxed nearby atoms of other elements into the empty site. Only its lowest result was a further starting structure for DFT, with one Ni moved in from 2.6 Å away. That led to the lowest form. A form with the site still empty could persist behind a barrier, which wasn't calculated. Such a search can miss a still lower form. Also relaxed: the same site from its first guess, 0.71 eV higher (its largest move is Ta's 0.09 Å).", "It came out with a moment of 1.4 μB, which isn't settled, since r²SCAN gives false moments to some non-magnetic metals."]}, "run_times": {"this_property": ["The learned potential PET-OMat, relaxations of a supercell with a vacancy (59 atoms, 1 defect position): 25 s on 16 vCPUs (AMD EPYC).", "r²SCAN relaxation in a fixed cell, 4 runs (3×3×3 k-mesh): from 35 s (59 atoms, 6 steps) to 5.2 min (60 atoms, 5 steps) on 16 vCPUs, summing to 14 min.", "r²SCAN single point, 9 runs: from 17 s (3 atoms, 4,000 k-points) to 9.3 min (59 atoms, 3×3×3 k-mesh, spin-polarised) on 16 vCPUs, summing to 29 min.", "r²SCAN single point (3 atoms, 540 k-points): 5 s on 4 vCPUs (AMD EPYC).", "r²SCAN single point (59 atoms, 200 k-points, spin-polarised): 24 min on 32 vCPUs (Intel Xeon).", "Together these used 24 vCPU-hours.", "Its runs, timed or not, include those on the perfect crystal, but not any shared ones behind its element's energy.", "Besides those, the learned potential PET-OMat, relaxations with an atom of another element moved into the empty site: 6 min on 16 vCPUs (AMD EPYC), for 64 vacancies at once."]}}